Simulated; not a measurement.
{"formula": "Na6Be8O11", "space_group": "P-1", "property": "band gap under pressure", "method": {"name": "r²SCAN, from cells of slightly less and more volume with the shape and atoms relaxed, at 0 K", "program": "dft", "known_error": "In our tests of r²SCAN on nine mostly stiff crystals without moments, the gap's dE/d ln V was on average 1.0 eV from the measured one and its dE/dP 7 meV per GPa, though a soft crystal's error per GPa can be many times that."}, "notes": ["The remaining notes are on the crystal's structure and ground state.", "The gap in r²SCAN is typically 20 to 30% too narrow, by our tests."], "values": {"gap_slope_with_pressure_meV_per_GPa": 67.0, "gap_slope_with_log_volume_eV": -4.59, "least_direct_gap_slope_with_log_volume_eV": -4.73, "hydrostatic_bulk_modulus_GPa": 68.5}, "structure": {"cell": {"a": 5.204, "b": 6.379, "c": 8.228, "alpha": 103.01, "beta": 94.43, "gamma": 103.22}, "sites": [["Na", "2i", 0.0337, 0.2584, 0.5812], ["Na", "2i", 0.1949, 0.7701, 0.7822], ["Na", "2i", 0.2208, 0.3866, 1.0003], ["Be", "2i", 0.1658, 0.9751, 0.1524], ["Be", "2i", 0.4447, 0.429, 0.3638], ["Be", "2i", 0.4642, 0.735, 0.2549], ["Be", "2i", 0.4763, 0.1364, 0.4493], ["O", "1a", 0, 0, 0], ["O", "2i", 0.2136, 0.7462, 0.149], ["O", "2i", 0.2589, 0.1723, 0.3115], ["O", "2i", 0.3311, 0.6124, 0.4914], ["O", "2i", 0.3633, 0.0501, 0.613], ["O", "2i", 0.4273, 0.4762, 0.7814]], "relaxed_in": "r²SCAN", "starting_structure": "a measured one from the Crystallography Open Database"}, "ground_state": {"method": "r²SCAN", "program": "dft", "energy_above_hull_meV_per_atom": 4, "band_gap_eV": 4.3, "magnetic_order": "none"}, "notes_on_the_results": {"notes": ["With 2% less and more volume (steps of 0.02 in ln V), and the shape and atoms relaxed, the pressure changes by +1.43 and −1.31 GPa, which is a bulk modulus of 68.5 GPa. Each 1% of volume changes a by 0.38%, b by 0.22% and c by 0.40%, and the angles too.", "The r²SCAN gap changes by +92 meV when squeezed and by −91 meV when stretched, so dE/d ln V is −4.59 eV and dE/dP is 67.0 meV per GPa.", "The least direct gap changes by +95 meV when squeezed and by −94 meV when stretched, so its dE/d ln V is −4.73 eV and its dE/dP is 69.0 meV per GPa."]}, "run_times": {"this_property": ["r²SCAN relaxation in a fixed cell, 11 runs (25 atoms, 144 k-points): from 18 s (3 steps) to 46 s (5 steps) on 16 vCPUs (AMD EPYC), summing to 4.9 min.", "r²SCAN single point with band energies, 3 runs (25 atoms, 48 k-points, bands at 70 k-points): 10 to 13 s each on 16 vCPUs (AMD EPYC), summing to 33 s.", "Together these used 87 vCPU-minutes."]}}